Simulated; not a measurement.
{"formula": "PbBi6Te10", "space_group": "R-3m", "property": "relaxed structure and formation energy", "method": {"name": "r²SCAN+rVV10", "program": "dft", "known_error": "On layered crystals in our tests, it missed measured formation enthalpies by 0.08 eV per atom and volumes by 1.9% on average. Its competing phases and elements may have used one too. Put on one zero, their energies agreed within 0.13 meV per atom in nine of ten, but about one magnetic run in fifty ended in another state."}, "notes": ["The values with spin–orbit coupling rest on a further run, with no atom moved. All the others leave it out. In our tests on four compounds of Pb, formation energies lay 0.12 eV per atom below measured enthalpies on average without the coupling, and 0.03 below with it.", "The hull is built from a list of measured and predicted phases of these elements, in the same method. Most of those were relaxed by a learned potential and then loosely by DFT, which in a few left the potential's cell as it was.", "Without spin–orbit coupling, which lowers free atoms of Tl, Pb, Bi and Po, the cohesive energy is too high.", "A label such as Bi1 counts that element's sites, in the structure's order.", "The formation energy is relative to fcc Pb, rhombohedral Bi and trigonal Te.", "Our list of phases has no other structure of this formula, so none was compared.", "Its band edges weren't searched for again with spin–orbit coupling, so its gap with that may be too wide. Its two gaps alone don't show whether spin–orbit coupling has inverted the bands.", "Without spin–orbit coupling, the gap in r²SCAN+rVV10 of a compound of Pb, Bi or Po can be far wider than the real one, as it is in PbTe and Bi₂Te₃.", "With spin–orbit coupling a gap in r²SCAN+rVV10 is usually too narrow, unless the bands are inverted, so it needn't be nearer the real one than the gap without."], "caution": "Some of these results are doubtful; see the notes after them.", "structure": {"cell": {"a": 4.415, "c": 105.404}, "sites": [["Pb", "3a", 0, 0, 0], ["Bi", "6c", 0, 0, 0.2353], ["Bi", "6c", 0, 0, 0.2954], ["Bi", "6c", 0, 0, 0.47], ["Te", "6c", 0, 0, 0.054], ["Te", "6c", 0, 0, 0.1173], ["Te", "6c", 0, 0, 0.1806], ["Te", "6c", 0, 0, 0.3519], ["Te", "6c", 0, 0, 0.4153]], "relaxed_in": "r²SCAN+rVV10", "before_relaxation": {"source": "a calculated one from the Materials Project", "space_group": "R-3m", "cell": {"a": 4.509, "c": 102.763}, "sites": [["Pb", "3a", 0, 0, 0], ["Bi", "6c", 0, 0, 0.2354], ["Bi", "6c", 0, 0, 0.2946], ["Bi", "6c", 0, 0, 0.4702], ["Te", "6c", 0, 0, 0.0546], ["Te", "6c", 0, 0, 0.1174], ["Te", "6c", 0, 0, 0.1801], ["Te", "6c", 0, 0, 0.3525], ["Te", "6c", 0, 0, 0.415]]}}, "values": {"formation_energy_eV_per_atom": -0.296, "energy_above_hull_meV_per_atom": 0, "cohesive_energy_eV_per_atom": 2.85, "band_gap_eV": 0.68, "gap_is_direct": true, "least_direct_gap_eV": 0.68, "density_g_per_cm3": 7.66, "volume_Å3_per_atom": 34.88, "magnetic_order": "none", "formation_energy_with_spin_orbit_eV_per_atom": -0.217, "band_gap_with_spin_orbit_eV": 0.09, "least_direct_gap_with_spin_orbit_eV": 0.09, "dimensions_of_bonding": 2, "is_polar": false, "nearest_neighbours_Å": {"Bi–Te": 3.06, "Pb–Te": 3.22}, "neighbours": {"Pb": "6 Te at 3.22 Å [PbTe₆ octahedron, angles 87 to 93°]", "Bi1, Bi2 and Bi3": "6 Te at 3.06 to 3.26 Å [BiTe₆ octahedron, angles 85 to 92°]", "Te1, Te3 and Te5": "3 Bi at 3.06 to 3.07 Å", "Te2": "6 Bi at 3.26 Å", "Te4": "3 Pb at 3.22 Å and 3 Bi at 3.26 Å"}, "lowest_mixture_of_other_formulas": [{"formula": "Bi2Te3", "space_group": "R-3m", "share_of_atoms": 0.588, "formation_energy_eV_per_atom": -0.268, "structure_is_from": "the Materials Project"}, {"formula": "PbBi2Te4", "space_group": "R-3m", "share_of_atoms": 0.412, "formation_energy_eV_per_atom": -0.334, "structure_is_from": "the Materials Project"}], "energy_above_that_mixture_meV_per_atom": -1}, "measured": ["Measured: formation enthalpy -333 kJ/mol, or -0.203 eV/atom (298 K).", "Measured: formation enthalpy -333 kJ/mol (298 K).", "Measured: volume 33.75 Å³/atom (diffraction)."], "notes_on_the_results": {"notes": ["DFT reaches this structure both by itself and after a learned potential has taken the relaxation's first steps. No distortion of lower symmetry was looked for, except any that an order of spins or orbitals brings, so the crystal may be unstable against one.", "With a gap as narrow as this crystal's, r²SCAN+rVV10 can put the wrong valley lowest, as it does in Ge.", "Through its 6 Te, Pb shares edges with 6 Pb and 6 Bi, and corners with 6 Bi. Through their 6 Te, Bi1 and Bi3 each share edges with 9 Bi, and corners with 3 Bi (Bi–Te–Bi 180°). Through its 6 Te, Bi2 shares edges with 3 Pb and 6 Bi, and corners with 3 Pb.", "The strongest bonds, judged by their lengths, form layers, and the shortest contact between those is Te–Te at 3.88 Å.", "No moments survive from a start with parallel spins.", "The band gap is direct, at the zone-boundary point k = (0, 0, 1.5). Here k is in the reciprocal axes of the conventional cell."]}, "run_times": {"relaxation_and_ground_state": ["r²SCAN+rVV10 single point, 3 runs (17 atoms): from 16 s (49 k-points) to 24 s (25 k-points, spin-polarised) on 4 vCPUs (AMD EPYC), summing to 61 s.", "r²SCAN+rVV10 relaxation, 4 runs (17 atoms): from 10 s (25 k-points, 4 steps) to 20 s (49 k-points, 7 steps) on 16 vCPUs (AMD EPYC), summing to 57 s.", "r²SCAN+rVV10 single point with band energies (17 atoms, 49 k-points, bands at 35 k-points): 15 s on 16 vCPUs (AMD EPYC).", "r²SCAN+rVV10 single point with band energies (17 atoms, 49 k-points, bands at 3 k-points): 18 s on 4 vCPUs (AMD EPYC).", "r²SCAN+rVV10+SOC single point with band energies (17 atoms, 49 k-points, bands at 8 k-points): 26 s on 16 vCPUs (AMD EPYC).", "Together these used 31 vCPU-minutes."]}}